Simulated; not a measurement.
{"material": "amorphous SiO₂/largely crystalline HfO₂ with an oxide layer of 75% Dy and 25% La", "family": "dipole layers between amorphous silica and largely crystalline hafnia", "design": {"dopant": "La", "codopant": "Dy", "share": 75}, "added_cations_1e14_per_cm2": {"Dy": 5.44, "La": 1.81}, "method": "Learned potentials made this structure. NEP89 quenched the two films, and PET-MAD relaxed them, and then, with every mass set to 25 u, melted the middle of the stack at 5000 K, held it at 3200 K for 4.5 ps, cooled it to 1400 K in 9 ps and then to 100 K, and relaxed it. r²SCAN in our DFT code at 500 eV (PAW, Γ point, dipole correction) then relaxed it for up to 12 steps, towards 0.12 eV/Å. Atoms tagged 0 stayed where the potentials put them, and those tagged 2 moved as one body. The undoped stacks' and crystalline oxides' values were calculated beforehand in our DFT code, with the same PAW files. A threshold shift is the vacuum step of a blank, which is the same stack with a layer of HfO₂, less this stack's. The learned potential is poor for open 4f shells, so it melted Y in place of Dy, and only the DFT relaxation tells the two apart. There Dy is trivalent, with its 4f electrons held in the core, so their levels are left out of the gap.", "check_against_measurements": "This method missed its check: for six elements, differences between mean shifts were 0.32 V off, where 0.25 was allowed and predicting no change gives 0.44. That supports a large change's direction, and not its size. The other quantities are unchecked. Measured with Dy alone, in other stacks: about −0.25 V from a 1 nm cap, of which an unknown share reached the interface (Van Elshocht et al., Journal of Vacuum Science and Technology B 27, 209, 2009).", "limits": "There is no silicon channel, gate metal or fixed charge, and the layer was put at the interface by hand. The potentials have no explicit long-range electrostatics. PET-MAD's energies favour large dipoles more than r²SCAN's do, so it probably exaggerates differences between layers. The slab's free faces can set its gap. The melt's height is fixed by an assumed volume for each oxide, which the added thickness mostly repeats.", "note": "This is one small glass. Its step scatters from glass to glass by 0.6 to 1.2 V, depending on the layer, so only the mean of many is a prediction. A state's shares are as our DFT code divides it among the atoms, and another division would give other shares.", "caution": "Some of these results are doubtful; see the notes after them.", "zero_of_the_shifts": "The blank only adds HfO₂ to HfO₂, which should shift nothing, yet its vacuum step lies 0.26 ± 0.05 V from that of the stack with no layer, for an unknown cause. So the zero of these shifts is unsure by about that much, and those from the blank were mostly more negative than the measured ones.", "threshold_shift_of_all_cells_V": {"mean": -0.403, "standard_error": 0.076, "cells": 128, "mean_from_the_stack_with_no_layer": -0.138}, "r2SCAN": {"vacuum_step_hafnia_less_silica_eV": -0.154, "slab_gap_eV": 4.019, "highest_filled_state_shares": {"O": 0.94, "Si": 0.0, "Hf": 0.02, "Dy": 0.03, "La": 0.01}, "lowest_empty_state_shares": {"O": 0.66, "Si": 0.32, "Hf": 0.0, "Dy": 0.01, "La": 0.0}, "threshold_shift_V": -1.454, "largest_force_left_eV_per_angstrom": 0.122, "dopants": {"Dy": {"effective_coordination_number": 4.9, "oxygen_bond_angstrom": 2.232, "share_of_its_oxygens_on_Si": 0.6, "share_of_its_oxygens_on_Hf": 0.44}, "La": {"effective_coordination_number": 6.13, "oxygen_bond_angstrom": 2.49, "share_of_its_oxygens_on_Si": 0.08, "share_of_its_oxygens_on_Hf": 0.77}}, "Si_O_Si_bridges": 42, "oxygens_on_one_Si": 12, "O_O_bonds": 0}, "structure_from_the_learned_potentials": {"cell_angstrom": [10.5, 10.5, 29.0], "elements": "O O O Si O Si O Si O O O Si Si O Si O Si O O Si O O O Si Si O O O Si Si O Si O Si O Si O Si O Si O O Si O Si O O O O Si O O O O O O O O O O Si O Si O Si O O O O O Si O Hf Hf O Hf O O O O O O Hf O Hf Hf O Hf O Hf O O O O O Hf Hf Hf O O Hf O Hf O O O O Hf Hf O O O Hf O O O Hf O O Hf O O O Hf O O O O O O Hf O Hf O O O Hf O O Hf O O Hf O O O O Dy O O Dy O O O O La La Dy Dy Dy O O Dy O", "tags": "11101001101000111110100100000011100101010110010010110101001111001000111022211212212212111122111211121212112121212212112221222121211121221212122111111111111111111111", "positions_angstrom": [[2.38, 5.839, 9.759], [4.126, 2.448, 12.433], [4.669, 0.36, 9.756], [3.048, 6.274, 8.361], [5.978, 6.183, 9.911], [3.704, 4.766, 5.895], [3.866, 1.414, 7.406], [2.544, 8.994, 11.277], [9.49, 8.317, 12.108], [5.513, 8.206, 5.281], [7.222, 5.122, 12.001], [8.765, 9.824, 6.213], [5.03, 0.634, 8.223], [2.208, 0.648, 5.457], [9.77, 9.222, 16.294], [6.181, 7.549, 16.384], [5.67, 7.398, 8.901], [6.468, 10.39, 11.78], [8.483, 1.568, 9.772], [8.962, 6.721, 6.405], [3.35, 5.044, 12.02], [8.94, 5.704, 7.684], [10.147, 10.12, 5.369], [2.058, 5.862, 11.342], [7.987, 1.631, 8.2], [7.657, 6.452, 5.434], [0.04, 3.918, 8.842], [5.44, 9.821, 7.331], [5.764, 9.775, 5.724], [8.961, 4.293, 8.481], [1.316, 9.727, 12.045], [5.383, 9.799, 10.772], [1.084, 1.387, 9.156], [3.611, 1.467, 5.805], [2.461, 5.691, 5.292], [6.843, 5.982, 13.357], [8.666, 0.412, 7.403], [8.994, 1.764, 11.298], [1.766, 6.825, 7.539], [1.087, 10.248, 9.025], [6.324, 6.992, 7.478], [7.896, 4.361, 9.718], [3.78, 3.553, 11.356], [6.371, 1.542, 8.273], [6.106, 6.777, 5.873], [9.37, 0.343, 12.025], [8.414, 3.063, 7.551], [5.112, 5.533, 5.469], [2.338, 9.434, 9.724], [1.471, 6.856, 5.93], [6.079, 8.689, 9.789], [10.314, 9.683, 9.869], [4.819, 0.511, 5.129], [0.684, 5.354, 11.933], [8.879, 8.308, 6.81], [5.251, 3.836, 10.582], [3.632, 4.993, 7.516], [3.628, 3.132, 5.483], [2.438, 7.416, 11.795], [10.386, 2.68, 11.181], [10.259, 9.55, 11.502], [4.435, 5.893, 18.328], [1.202, 9.896, 5.875], [1.726, 8.403, 5.396], [6.555, 4.823, 10.524], [1.096, 9.805, 7.48], [4.09, 7.516, 8.559], [7.354, 10.024, 5.397], [8.092, 2.544, 12.388], [2.415, 3.243, 10.406], [0.9, 2.857, 9.865], [10.402, 6.494, 5.663], [4.133, 9.455, 23.437], [9.39, 9.45, 23.449], [5.28, 0.702, 23.871], [2.99, 9.415, 19.701], [4.945, 0.729, 16.726], [0.354, 2.45, 22.053], [9.618, 4.281, 19.552], [5.605, 5.954, 22.052], [5.276, 4.205, 23.866], [4.133, 0.558, 19.772], [4.129, 5.952, 23.437], [8.136, 2.45, 21.866], [5.603, 7.604, 18.609], [1.471, 0.702, 22.335], [7.135, 4.186, 20.261], [0.273, 7.72, 18.566], [8.254, 6.056, 14.152], [8.36, 5.823, 19.786], [0.357, 9.452, 22.054], [8.131, 5.954, 21.866], [1.63, 0.684, 20.174], [9.633, 2.403, 17.844], [2.125, 4.222, 20.067], [1.466, 7.701, 22.331], [5.625, 1.126, 18.512], [2.909, 2.336, 19.673], [6.863, 7.835, 20.255], [2.84, 0.707, 23.81], [0.338, 0.743, 18.274], [0.033, 7.697, 23.864], [2.992, 6.074, 19.708], [5.276, 7.703, 23.868], [9.297, 9.128, 17.918], [6.953, 0.76, 20.211], [8.094, 0.703, 23.828], [7.965, 6.53, 16.379], [4.13, 2.452, 23.439], [6.566, 9.574, 18.233], [2.879, 5.949, 21.848], [8.606, 8.576, 15.379], [1.467, 4.2, 22.332], [2.885, 9.463, 21.849], [9.421, 0.648, 19.703], [5.611, 9.455, 22.058], [8.377, 2.57, 19.646], [4.461, 2.853, 18.557], [2.836, 4.204, 23.805], [9.388, 2.448, 23.449], [0.351, 5.949, 22.049], [7.145, 2.362, 18.053], [8.091, 7.703, 23.822], [6.721, 4.203, 22.348], [0.033, 4.199, 23.867], [4.054, 8.787, 17.776], [2.883, 2.45, 21.848], [1.714, 2.205, 18.046], [2.837, 7.704, 23.8], [9.39, 7.67, 19.989], [8.086, 9.489, 19.693], [0.509, 8.163, 16.294], [9.385, 5.948, 23.448], [7.155, 6.305, 18.285], [8.09, 4.202, 23.822], [8.14, 9.46, 21.867], [5.442, 9.489, 15.994], [0.037, 0.699, 23.869], [1.638, 7.678, 20.205], [6.725, 0.704, 22.352], [5.607, 5.322, 14.13], [5.61, 2.452, 22.058], [6.72, 7.703, 22.349], [1.738, 6.308, 18.09], [6.5, 10.341, 14.523], [4.098, 9.258, 11.667], [4.176, 7.764, 20.102], [7.781, 9.05, 13.251], [6.29, 2.69, 15.058], [6.286, 7.466, 12.979], [9.545, 4.408, 13.08], [1.474, 9.436, 18.299], [7.462, 4.653, 16.35], [3.949, 8.68, 14.93], [9.586, 6.255, 17.633], [0.477, 4.232, 17.479], [5.136, 4.329, 16.396], [4.096, 6.862, 13.655], [2.659, 7.695, 16.458], [8.224, 2.595, 16.039], [9.888, 3.709, 15.05], [3.272, 5.936, 15.39], [6.008, 1.687, 13.246], [10.161, 0.286, 16.251]]}, "structure_after_r2SCAN": {"cell_angstrom": [10.5, 10.5, 29.0], "elements": "O O O Si O Si O Si O O O Si Si O Si O Si O O Si O O O Si Si O O O Si Si O Si O Si O Si O Si O Si O O Si O Si O O O O Si O O O O O O O O O O Si O Si O Si O O O O O Si O Hf Hf O Hf O O O O O O Hf O Hf Hf O Hf O Hf O O O O O Hf Hf Hf O O Hf O Hf O O O O Hf Hf O O O Hf O O O Hf O O Hf O O O Hf O O O O O O Hf O Hf O O O Hf O O Hf O O Hf O O O O Dy O O Dy O O O O La La Dy Dy Dy O O Dy O", "tags": "11101001101000111110100100000011100101010110010010110101001111001000111022211212212212111122111211121212112121212212112221222121211121221212122111111111111111111111", "positions_angstrom": [[2.379, 5.808, 9.72], [4.002, 2.415, 12.382], [4.612, 0.335, 9.723], [3.048, 6.274, 8.361], [5.906, 6.114, 9.858], [3.704, 4.766, 5.895], [3.866, 1.414, 7.406], [2.505, 8.994, 11.236], [9.425, 8.305, 11.983], [5.513, 8.206, 5.281], [7.074, 5.062, 11.977], [8.765, 9.824, 6.213], [5.03, 0.634, 8.223], [2.208, 0.648, 5.457], [9.544, 9.603, 15.944], [6.045, 7.808, 16.064], [5.661, 7.376, 8.898], [6.432, 10.462, 11.655], [8.494, 1.571, 9.754], [8.962, 6.721, 6.405], [3.332, 5.034, 11.952], [8.94, 5.704, 7.684], [10.147, 10.12, 5.369], [2.043, 5.849, 11.29], [7.987, 1.631, 8.2], [7.657, 6.452, 5.434], [0.04, 3.918, 8.842], [5.44, 9.821, 7.331], [5.764, 9.775, 5.724], [8.961, 4.293, 8.481], [1.279, 9.712, 12.018], [5.342, 9.782, 10.729], [1.084, 1.396, 9.094], [3.611, 1.467, 5.805], [2.461, 5.691, 5.292], [6.735, 6.103, 13.211], [8.666, 0.412, 7.403], [9.024, 1.772, 11.272], [1.766, 6.825, 7.539], [1.073, 10.265, 9.009], [6.324, 6.992, 7.478], [7.888, 4.362, 9.714], [3.728, 3.534, 11.311], [6.371, 1.542, 8.273], [6.106, 6.777, 5.873], [9.348, 0.34, 11.996], [8.414, 3.063, 7.551], [5.112, 5.533, 5.469], [2.313, 9.441, 9.694], [1.471, 6.856, 5.93], [6.074, 8.665, 9.776], [10.29, 9.713, 9.83], [4.819, 0.511, 5.129], [0.634, 5.36, 11.775], [8.879, 8.308, 6.81], [5.228, 3.743, 10.544], [3.632, 4.993, 7.516], [3.628, 3.132, 5.483], [2.39, 7.414, 11.709], [10.425, 2.645, 11.144], [10.23, 9.545, 11.458], [4.258, 6.138, 17.98], [1.202, 9.896, 5.875], [1.726, 8.403, 5.396], [6.498, 4.768, 10.474], [1.096, 9.805, 7.48], [4.09, 7.516, 8.559], [7.354, 10.024, 5.397], [8.119, 2.591, 12.316], [2.415, 3.24, 10.316], [0.903, 2.85, 9.825], [10.402, 6.494, 5.663], [3.978, 9.795, 23.026], [9.234, 9.79, 23.038], [5.124, 1.042, 23.46], [2.878, 9.71, 19.298], [4.79, 1.034, 16.362], [0.198, 2.79, 21.641], [9.446, 4.634, 19.159], [5.45, 6.294, 21.641], [5.12, 4.545, 23.455], [3.967, 0.872, 19.389], [3.974, 6.292, 23.025], [7.98, 2.79, 21.455], [5.432, 7.826, 18.219], [1.316, 1.042, 21.923], [6.97, 4.514, 19.843], [0.132, 8.109, 18.199], [8.189, 6.281, 13.909], [8.202, 6.175, 19.381], [0.201, 9.792, 21.643], [7.976, 6.294, 21.454], [1.459, 1.047, 19.758], [9.52, 2.699, 17.544], [1.966, 4.548, 19.648], [1.31, 8.041, 21.919], [5.494, 1.358, 18.158], [2.769, 2.676, 19.271], [6.732, 8.11, 19.81], [2.684, 1.047, 23.398], [0.215, 1.084, 18.004], [-0.122, 8.036, 23.453], [2.799, 6.393, 19.297], [5.12, 8.042, 23.456], [9.21, 9.605, 17.594], [6.797, 1.078, 19.816], [7.938, 1.042, 23.416], [7.849, 6.76, 16.051], [3.975, 2.792, 23.028], [6.442, 9.876, 17.83], [2.723, 6.289, 21.436], [8.405, 8.786, 15.149], [1.312, 4.54, 21.92], [2.729, 9.803, 21.438], [9.271, 0.995, 19.397], [5.456, 9.795, 21.646], [8.22, 2.925, 19.26], [4.398, 3.143, 18.258], [2.681, 4.543, 23.394], [9.232, 2.788, 23.038], [0.195, 6.289, 21.638], [6.993, 2.639, 17.632], [7.935, 8.043, 23.411], [6.566, 4.543, 21.937], [-0.123, 4.539, 23.455], [3.924, 9.081, 17.424], [2.728, 2.79, 21.437], [1.591, 2.548, 17.644], [2.681, 8.044, 23.388], [9.239, 8.046, 19.611], [7.943, 9.823, 19.318], [0.311, 8.601, 15.913], [9.23, 6.288, 23.037], [6.9, 6.406, 17.879], [7.934, 4.541, 23.411], [7.984, 9.8, 21.455], [5.341, 9.764, 15.711], [-0.118, 1.039, 23.458], [1.484, 8.045, 19.802], [6.57, 1.043, 21.94], [5.551, 5.59, 14.156], [5.454, 2.792, 21.647], [6.565, 8.043, 21.938], [1.555, 6.68, 17.689], [6.517, 10.564, 14.308], [4.066, 9.225, 11.619], [4.027, 8.057, 19.722], [7.682, 9.115, 13.041], [6.379, 2.924, 14.791], [6.224, 7.539, 12.653], [9.461, 4.564, 12.896], [1.372, 9.8, 17.884], [7.756, 4.803, 16.094], [3.891, 8.975, 14.595], [9.406, 6.682, 17.329], [0.315, 4.586, 17.033], [5.448, 4.377, 16.447], [4.016, 7.072, 13.482], [2.427, 8.141, 16.034], [8.334, 2.614, 15.66], [9.967, 3.87, 14.783], [2.748, 6.395, 14.942], [5.99, 1.833, 13.071], [9.797, 0.678, 15.762]]}, "notes_on_the_results": {"known_limit": "Where our DFT code holds a lanthanide's 4f shell in the core, it uses pslibrary's PAW files with an added f projector. That projector was set by agreement with VASP, so a repeat in VASP isn't wholly independent. "}, "run_times": ["melt and quench of 2 cells with the learned potential PET-MAD, 64 runs (164 atoms): 2,496 to 7,906 s each on 4 vCPUs (AMD EPYC, Intel Xeon).", "r²SCAN relaxation in our DFT code, 128 runs (164 atoms): 144 to 1,318 s each on 16 vCPUs (AMD EPYC, Intel Xeon).", "HSE06 single point in our DFT code, 4 runs (164 atoms): 440 to 667 s each on 16 vCPUs (AMD EPYC)."]}